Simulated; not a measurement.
{"formula": "MgCu2", "space_group": "P6_3/mmc", "property": "plasma frequency and Fermi velocity", "method": {"name": "r²SCAN", "program": "The DFT code and BoltzTraP2 26.3.1", "known_error": "In our tests on 28 metals, its plasma frequencies missed the measured ones by 13% in the median and were mostly too high, most of all in the magnets Fe and FeSn, at 1.7 and 2.6 times the measured."}, "notes": ["BoltzTraP2 interpolated the bands from 4437 irreducible k-points. The sums over the Fermi surface are at 300 K, without spin–orbit coupling. The plasma frequency is Drude's, unscreened. All electrons are taken to have one mean free path λ, which isn't calculated. Correlations that make electrons heavier are left out."], "structure": {"cell": {"a": 4.925, "c": 8.016}, "sites": [["Mg", "4f", "1/3", "2/3", 0.0621], ["Cu", "2a", 0, 0, 0], ["Cu", "6h", 0.831, 0.662, 0.25]], "relaxed_in": "r²SCAN", "starting_structure": "a calculated one from the Alexandria database"}, "values": {"plasma_frequency_eV": 6.93, "rms_fermi_velocity_1e5_m_per_s": 8.36, "resistivity_times_mean_free_path_1e-16_ohm_m2": 9.08, "lowest_plasma_frequency_eV": 6.35, "highest_plasma_frequency_eV": 7.2, "resistivity_times_mean_free_path_along_best_axis_1e-16_ohm_m2": 8.6, "resistivity_times_mean_free_path_along_worst_axis_1e-16_ohm_m2": 10.2}, "ground_state": {"method": "r²SCAN", "program": "dft", "energy_above_hull_meV_per_atom": 0, "magnetic_order": "none"}, "notes_on_the_results": {"notes": ["The plasma frequency is 7.20 eV in the ab plane and 6.35 along c, with a root mean square of 6.93. On their own k-mesh, these sums have 0.37 states per eV and atom at the Fermi level.", "The resistivity times λ is 8.60 × 10⁻¹⁶ Ω m² in the ab plane and 10.2 along c, with a harmonic mean of 9.08."]}, "run_times": {"this_property": ["r²SCAN single point with band energies (12 atoms, 320 k-points, bands at 56 k-points): 27 s on 4 vCPUs (Intel Xeon).", "r²SCAN single point with band energies, 16 runs (12 atoms, 320 k-points): from 11 s (bands at 280 k-points) to 44 s (bands at 798 k-points) on 16 vCPUs, summing to 6.4 min.", "BoltzTraP2, band interpolation and Boltzmann transport, 5 runs (12 atoms, 7 bands): from 16 s (56 irreducible k-points) to 34 s (1,596 irreducible k-points) on 4 vCPUs (Intel Xeon), summing to 1.8 min.", "BoltzTraP2, band interpolation and Boltzmann transport (12 atoms, 7 bands, 4,437 irreducible k-points): 2.2 min on 32 vCPUs (AMD EPYC).", "Together these used 3.1 vCPU-hours."]}}